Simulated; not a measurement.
{"formula": "NbFeSb", "space_group": "F-43m", "property": "sound speeds, the Debye temperature, and rough estimates of the thermal conductivity", "method": {"name": "Christoffel's equation for sound, starting from the crystal as relaxed in BEEF-vdW", "program": "VASP 6.6.1", "run_in": "BEEF-vdW", "by_quantity": ["Debye temperature, longitudinal speed of sound, transverse speed of sound: BEEF-vdW, from the elastic constants"], "in_general": "The elastic constants, from strained cells in the ground state's own method, give the speeds and the Debye temperature. Cahill's model gives the conductivity of a glass, and Slack's formula a rough one for the crystal, with no scattering calculated and the anharmonicity guessed from Poisson's ratio. In our test on 51 measured crystals, with r²SCAN's elastic constants, Slack's was typically off by a factor of 2.6, either way. The ground state's own program gives the stresses. Our own scripts fit the elastic constants to them, and apply the published formulas."}, "values": {"longitudinal_sound_speed_of_a_polycrystal_in_km/s": 5.62, "shear_sound_speed_of_a_polycrystal_in_km/s": 3.06, "Debye_mean_of_the_sound_speeds_in_km/s": 3.4, "highest_sound_speed_in_any_direction_in_km/s": 5.99, "lowest_sound_speed_in_any_direction_in_km/s": 2.77, "acoustic_impedance_of_a_polycrystal_in_MRayl": 47.3, "Debye_temperature_from_the_elastic_constants_in_K": 388, "least_lattice_thermal_conductivity_at_300_K_by_Cahill's_model_in_W/(m_K)": 0.86, "lattice_thermal_conductivity_at_300_K_by_Slack's_formula_in_W/(m_K)": 23.6}, "structure": {"cell": {"a": 5.975}, "sites": [["Nb", "4a", 0, 0, 0], ["Fe", "4c", 0.25, 0.25, 0.25], ["Sb", "4b", 0.5, 0.5, 0.5]], "relaxed_in": "BEEF-vdW", "starting_structure": "a calculated one from the Materials Project"}, "notes_on_the_results": {"notes": ["Sound, from the elastic constants by VASP's BEEF-vdW: in a polycrystal 5.62 km/s lengthwise and 3.06 in shear, from a bulk modulus of 161 GPa, a shear modulus of 79.0 GPa and a density of 8.43 g/cm³. Its acoustic impedance is 47.3 MRayl.", "The three waves' speeds in km/s are 5.99, 2.77 and 2.77 along a. Over all directions they range from 2.77 to 5.99.", "Debye temperature: 388 K, from a mean speed of 3.40 km/s, which is over the single crystal's directions and weights the slowest waves most.", "Cahill's model gives 0.86 W/(m K) at 300 K for the conductivity that its lattice would have as a glass, which is roughly the least that it could have.", "Slack's formula gives 24 W/(m K) at 300 K, for 3 atoms in the primitive cell and a Grüneisen parameter of 1.70, which is only guessed from Poisson's ratio, 0.29. No scattering of phonons was calculated."]}, "run_times": {"this_calculation": ["The learned potential PET-OMat, finite-difference Hessian to precondition DFT's relaxation, 2 runs (3 atoms): 11 s each on 4 vCPUs (AMD EPYC).", "VASP, BEEF-vdW relaxation in a fixed cell for the elastic constants, 2 runs (3 atoms, 1,024 k-points): 2.5 min (3 steps) and 2.5 min (2 steps) on 16 vCPUs.", "Together these used 81 vCPU-minutes."]}}